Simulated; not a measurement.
{"formula": "C12H11IO", "space_group": "P-1", "property": "effective masses", "method": {"name": "r²SCAN+rVV10 without spin–orbit coupling or phonons, as the bare bands' conductivity masses, averaged over each edge's carriers at 300 K", "program": "The DFT code and BoltzTraP2 26.3.1"}, "notes": ["A carrier's mass is the harmonic mean over directions.", "The distance to the next band is the least at one k-point, among the states within 0.1 eV of the edge.", "Spin–orbit coupling on its heavy atoms can change the masses markedly.", "Values are capped at 50 mₑ. A heavier mass is only rough, and the interpolation's noise can make it far too light.", "Coordinates of k are in the reciprocal axes of the conventional cell.", "The remaining notes are on the crystal's structure and ground state.", "In a crystal of molecules, the gap in r²SCAN+rVV10 was typically 35 to 45% narrower than by G₀W₀ in our tests."], "caution": "Some of these results are doubtful; see the notes after them.", "values": {"electron_mass_mₑ": 1.9, "electron_masses_by_direction_mₑ": {"at 28° from [111]": 1.2, "at 2° from [1−1−1]": 1.7, "at 11° from [01−1]": 8.3}, "electron_density_of_states_mass_mₑ": 2.3, "effective_density_of_conduction_states_at_300_K_per_cm3": 8.6e+19, "conduction_bottom_at": "zone-boundary point k = (0.5, 0, 0)", "distance_to_the_next_conduction_band_eV": 0.29, "hole_mass_mₑ": 7.9, "hole_masses_by_direction_mₑ": {"at 6° from [111]": 3.2, "at 11° from [01−1]": 21, "at 25° from [1−1−1]": "over 50"}, "hole_density_of_states_mass_mₑ": 11, "effective_density_of_valence_states_at_300_K_per_cm3": 8.6e+20, "valence_top_at": "near k = (0.29, −0.29, 0.45)", "distance_to_the_next_valence_band_eV": 0.01}, "structure": {"cell": {"a": 6.538, "b": 8.521, "c": 9.637, "alpha": 108.2, "beta": 89.8, "gamma": 95.89}, "sites": [["C", "2i", 0.0265, 0.3881, 0.1621], ["C", "2i", 0.011, 0.6753, 0.7101], ["C", "2i", 0.0549, 0.1892, 0.4655], ["C", "2i", 0.1058, 0.8242, 0.0415], ["C", "2i", 0.1171, 0.2369, 0.3451], ["C", "2i", 0.1324, 0.7697, 0.4708], ["C", "2i", 0.1849, 0.5601, 0.8681], ["C", "2i", 0.1988, 0.6349, 0.6479], ["C", "2i", 0.2607, 0.6819, 0.527], ["C", "2i", 0.2677, 0.7067, 0.9974], ["C", "2i", 0.3086, 0.5407, 0.728], ["C", "2i", 0.4562, 0.726, 0.0546], ["H", "2i", 0.0789, 0.8659, 0.1588], ["H", "2i", 0.1517, 0.4894, 0.1854], ["H", "2i", 0.1519, 0.1198, 0.5102], ["H", "2i", 0.1494, 0.9353, 0.0082], ["H", "2i", 0.1807, 0.8087, 0.3777], ["H", "2i", 0.1685, 0.446, 0.8981], ["H", "2i", 0.2613, 0.2035, 0.2938], ["H", "2i", 0.3024, 0.4094, 0.6632], ["H", "2i", 0.4073, 0.6525, 0.4777], ["H", "2i", 0.4288, 0.358, 0.9873], ["H", "2i", 0.4708, 0.588, 0.7522], ["O", "2i", 0.08, 0.2653, 0.0317], ["I", "2i", 0.4282, 0.067, 0.7719]], "relaxed_in": "r²SCAN+rVV10", "starting_structure": "a measured one from the Crystallography Open Database"}, "ground_state": {"method": "r²SCAN+rVV10", "program": "dft", "energy_above_hull_meV_per_atom": 206, "magnetic_order": "none"}, "notes_on_the_results": {"notes": ["Holes, whose edge lies at a point near k = (0.29, −0.29, 0.45): 3.17 mₑ at 6° from [111], 21.4 at 11° from [01−1] and 54 at 25° from [1−1−1], with a harmonic mean of 7.88. Their density-of-states mass, with all bands and valleys, is 10.6 mₑ. At the edge's own wavevector, the next band lies 0.14 eV lower. Among the states within 0.1 eV of the edge, that vertical distance falls to about 0.01 eV.", "The remaining notes are on the crystal's structure and ground state.", "Its volume ends 7% smaller than in the measured structure from which it began. The calculation leaves out thermal and zero-point expansion."], "on_the_method": {"known_error": "We have no test on crystals of molecules or on bands as narrow as its holes', whose masses depend strongly on the functional, and whose real carriers often hop as small polarons."}}, "run_times": {"this_property": ["r²SCAN+rVV10 single point with band energies, 6 runs (50 atoms, 24 k-points): from 15 s (bands at 1 k-point) to 54 s (bands at 320 k-points) on 16 vCPUs (Intel Xeon), summing to 3.4 min.", "BoltzTraP2, band interpolation and Boltzmann transport (50 atoms, 7 bands, 450 irreducible k-points): 4 s on 4 vCPUs (AMD EPYC).", "Together these used 54 vCPU-minutes."]}}